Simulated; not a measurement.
{"material": "amorphous SiO₂/largely crystalline HfO₂ with an oxide layer of 75% Tc and 25% Ge", "family": "dipole layers between amorphous silica and largely crystalline hafnia", "design": {"dopant": "Ge", "codopant": "Tc", "share": 75}, "added_cations_1e14_per_cm2": {"Ge": 1.81, "Tc": 5.44}, "method": "Learned potentials made this structure. NEP89 quenched the two films, and PET-MAD relaxed them, and then, with every mass set to 25 u, melted the middle of the stack at 5000 K, held it at 3200 K for 4.5 ps, cooled it to 1400 K in 9 ps and then to 100 K, and relaxed it. r²SCAN at 500 eV (PAW, Γ point, dipole correction) then relaxed it for up to 12 steps, towards 0.12 eV/Å. Atoms tagged 0 stayed where the potentials put them, and those tagged 2 moved as one body. The undoped stacks' and crystalline oxides' values were calculated beforehand in the DFT code, with the same PAW files. A threshold shift is the vacuum step of a blank, which is the same stack with a layer of HfO₂, less this stack's. In trials with Tc alone, no chain of bonds joined the silica to the hafnia in 8 of 11 cells. The shift of such a cell is that of two separate faces with the oxide between them, and not of a bonded gate stack.", "check_against_measurements": "This method missed its check: for six elements, differences between mean shifts were 0.32 V off, where 0.25 was allowed and predicting no change gives 0.44. That supports a large change's direction, and not its size. The other quantities are unchecked. No measured shift was compared for Ge. No measured shift was compared for Tc.", "limits": "There is no silicon channel, gate metal or fixed charge, and the layer was put at the interface by hand. The potentials have no explicit long-range electrostatics. PET-MAD's energies favour large dipoles more than r²SCAN's do, so it probably exaggerates differences between layers. The slab's free faces can set its gap. The melt's height is fixed by an assumed volume for each oxide, which the added thickness mostly repeats.", "note": "This is one small glass. Its step scatters from glass to glass by 0.6 to 1.2 V, depending on the layer, so only the mean of many is a prediction. A state's shares are as the DFT code divides it among the atoms, and another division would give other shares.", "zero_of_the_shifts": "The blank only adds HfO₂ to HfO₂, which should shift nothing, yet its vacuum step lies 0.26 ± 0.05 V from that of the stack with no layer, for an unknown cause. So the zero of these shifts is unsure by about that much, and those from the blank were mostly more negative than the measured ones.", "r2SCAN": {"vacuum_step_hafnia_less_silica_eV": 0.572, "slab_gap_eV": 0.492, "highest_filled_state_shares": {"O": 0.96, "Si": 0.0, "Hf": 0.04, "Tc": 0.0, "Ge": 0.0}, "lowest_empty_state_shares": {"O": 0.5, "Si": 0.01, "Hf": 0.01, "Tc": 0.48, "Ge": 0.0}, "threshold_shift_V": -2.477, "largest_force_left_eV_per_angstrom": 0.101, "dopants": {"Ge": {"effective_coordination_number": 3.7, "oxygen_bond_angstrom": 1.742, "share_of_its_oxygens_on_Si": 0.25, "share_of_its_oxygens_on_Hf": 0.25}, "Tc": {"effective_coordination_number": 3.95, "oxygen_bond_angstrom": 1.726, "share_of_its_oxygens_on_Si": 0.08, "share_of_its_oxygens_on_Hf": 0.4}}, "Si_O_Si_bridges": 46, "oxygens_on_one_Si": 4, "O_O_bonds": 0}, "structure_from_the_learned_potentials": {"cell_angstrom": [10.5, 10.5, 32.0], "elements": "O O O O O Si O Si O O O O Si O Si O Si O Si O O O O Si O Si Si Si O Si O O O Si O Si Si O Si Si O O Si O O Si O Si O O O O O O O Si Si O O O O Si O O O O O O Si O O Si O Hf O O O O Hf Hf O O Hf O O Hf O O Hf O Hf O O O O O Hf O Hf O O O O O O O Hf O O O Hf Hf Hf O O Hf O Hf Hf O O O Hf Hf Hf O O O O O O Hf Hf Hf O O Hf O O O O O O Hf O O O O O O O O O O Tc O O O Tc O Tc O O O O O Tc O Ge Ge O O O Tc Tc O O", "tags": "000101110101011001100000000101101110000000101101110011000101111110111101122221211211221121212222121122221221211221121212221111222112111211111212111111111111111111111111111111111", "positions_angstrom": [[1.98, 3.914, 8.182], [7.871, 2.614, 8.3], [5.545, 5.747, 6.804], [4.197, 7.384, 9.776], [4.013, 0.08, 6.223], [2.96, 1.838, 11.555], [3.454, 4.899, 10.817], [0.784, 6.029, 11.519], [9.98, 6.447, 5.422], [7.304, 4.84, 12.855], [4.756, 4.007, 8.571], [6.008, 10.148, 13.289], [0.583, 4.335, 8.911], [6.08, 8.712, 10.9], [3.099, 7.88, 10.892], [0.914, 9.46, 9.161], [7.845, 2.907, 6.685], [9.749, 3.853, 13.153], [2.088, 10.43, 9.743], [8.814, 4.104, 6.163], [8.344, 1.584, 5.849], [6.611, 7.559, 8.481], [1.002, 4.284, 5.768], [5.262, 9.753, 6.84], [1.362, 9.98, 6.647], [8.335, 0.04, 6.371], [10.143, 5.045, 6.262], [8.273, 0.74, 11.775], [5.351, 8.254, 6.216], [5.883, 4.03, 12.676], [8.923, 1.271, 13.164], [2.798, 0.661, 8.475], [8.505, 3.859, 10.739], [6.767, 9.034, 12.347], [0.657, 2.168, 15.011], [9.176, 7.733, 6.06], [5.084, 4.227, 7.002], [10.095, 8.07, 7.357], [2.203, 3.553, 6.594], [0.196, 9.522, 7.712], [6.27, 3.27, 6.434], [4.989, 9.603, 8.427], [5.607, 1.122, 12.698], [9.394, 0.018, 7.627], [8.972, 1.254, 10.425], [4.461, 3.826, 10.108], [2.123, 1.965, 6.289], [3.059, 4.604, 12.385], [8.236, 9.619, 11.956], [3.794, 2.377, 10.283], [6.756, 10.362, 6.711], [8.835, 9.25, 5.442], [1.783, 5.546, 12.735], [3.057, 6.656, 15.061], [10.26, 2.956, 9.084], [2.582, 0.539, 6.876], [6.294, 7.138, 6.933], [3.062, 9.455, 10.575], [7.734, 7.048, 6.252], [5.875, 2.566, 13.446], [4.494, 4.767, 13.176], [8.787, 4.66, 12.138], [9.682, 6.048, 11.922], [2.506, 3.075, 12.491], [1.716, 1.022, 10.907], [10.331, 5.324, 7.865], [4.032, 0.953, 12.391], [0.81, 4.93, 10.354], [8.803, 2.667, 9.643], [5.776, 3.861, 11.061], [3.7, 4.014, 6.185], [5.485, 8.353, 9.41], [9.171, 4.099, 18.799], [1.816, 7.368, 25.05], [5.314, 0.685, 26.578], [0.066, 0.998, 24.752], [5.313, 3.492, 26.516], [0.063, 0.177, 20.761], [8.817, 2.118, 25.045], [5.097, 6.226, 20.839], [5.261, 7.493, 22.952], [1.814, 0.685, 26.573], [3.668, 3.721, 22.398], [2.152, 1.533, 18.724], [5.318, 8.745, 26.524], [5.317, 7.369, 25.055], [6.755, 7.592, 20.817], [5.352, 4.879, 22.384], [3.567, 10.033, 26.15], [8.788, 6.778, 19.014], [0.068, 10.035, 26.148], [0.96, 3.371, 17.5], [3.566, 0.999, 24.758], [8.816, 5.932, 26.575], [5.311, 5.931, 26.578], [7.07, 8.777, 24.573], [8.617, 0.521, 20.321], [0.066, 6.251, 24.756], [0.185, 3.626, 22.504], [5.384, 9.926, 22.19], [1.814, 5.931, 26.571], [3.566, 6.252, 24.755], [1.812, 3.492, 26.511], [7.065, 6.253, 24.763], [3.94, 9.198, 14.851], [3.559, 3.521, 24.561], [0.063, 4.781, 26.14], [5.268, 2.371, 22.904], [0.066, 8.772, 24.57], [0.625, 2.853, 20.658], [2.106, 3.713, 19.354], [3.562, 4.782, 26.142], [5.315, 2.117, 25.049], [8.829, 2.784, 22.843], [7.363, 1.945, 20.754], [7.067, 10.035, 26.154], [7.872, 9.635, 19.19], [1.815, 2.117, 25.042], [1.785, 1.118, 21.165], [1.819, 8.743, 26.519], [8.814, 3.493, 26.514], [0.061, 3.523, 24.557], [7.008, 7.861, 18.833], [1.699, 6.404, 21.343], [6.886, 3.29, 22.134], [3.516, 7.54, 20.989], [7.064, 3.526, 24.563], [7.066, 1.002, 24.764], [8.818, 8.744, 26.527], [1.755, 7.592, 22.979], [2.866, 1.561, 16.095], [7.064, 4.782, 26.147], [6.988, 8.717, 22.489], [3.7, 8.948, 22.459], [8.623, 1.598, 18.117], [8.821, 0.686, 26.575], [10.475, 8.968, 22.332], [6.763, 0.766, 16.329], [1.775, 2.249, 22.907], [0.368, 7.845, 20.827], [3.231, 5.082, 20.58], [3.574, 8.775, 24.568], [5.624, 6.448, 18.903], [8.817, 7.371, 25.056], [6.08, 5.776, 15.305], [6.481, 3.326, 17.501], [1.926, 4.823, 22.715], [6.719, 1.214, 11.502], [3.261, 2.561, 20.747], [1.56, 7.326, 10.904], [3.167, 9.87, 17.528], [10.24, 5.39, 21.635], [3.712, 3.849, 18.119], [5.026, 1.44, 18.613], [4.087, 10.419, 18.8], [3.71, 7.673, 12.403], [8.476, 2.808, 15.493], [0.789, 5.392, 19.514], [7.191, 6.997, 15.068], [1.411, 8.579, 13.957], [2.995, 8.031, 14.103], [6.891, 7.783, 13.409], [5.321, 9.237, 18.853], [0.37, 0.444, 16.968], [3.266, 10.227, 20.33], [8.849, 7.735, 22.977], [7.6, 2.106, 16.863], [8.496, 10.031, 22.028], [5.154, 3.274, 18.806], [9.746, 2.448, 14.166], [1.925, 10.08, 22.483], [5.769, 3.981, 20.217], [8.713, 6.308, 15.054], [9.375, 5.365, 19.876], [1.45, 1.739, 16.981], [7.118, 7.956, 16.524], [8.036, 4.961, 20.933]]}, "structure_after_r2SCAN": {"cell_angstrom": [10.5, 10.5, 32.0], "elements": "O O O O O Si O Si O O O O Si O Si O Si O Si O O O O Si O Si Si Si O Si O O O Si O Si Si O Si Si O O Si O O Si O Si O O O O O O O Si Si O O O O Si O O O O O O Si O O Si O Hf O O O O Hf Hf O O Hf O O Hf O O Hf O Hf O O O O O Hf O Hf O O O O O O O Hf O O O Hf Hf Hf O O Hf O Hf Hf O O O Hf Hf Hf O O O O O O Hf Hf Hf O O Hf O O O O O O Hf O O O O O O O O O O Tc O O O Tc O Tc O O O O O Tc O Ge Ge O O O Tc Tc O O", "tags": "000101110101011001100000000101101110000000101101110011000101111110111101122221211211221121212222121122221221211221121212221111222112111211111212111111111111111111111111111111111", "positions_angstrom": [[1.98, 3.914, 8.182], [7.871, 2.614, 8.3], [5.545, 5.747, 6.804], [4.147, 7.364, 9.691], [4.013, 0.08, 6.223], [2.925, 1.832, 11.562], [3.436, 4.902, 10.797], [0.762, 6.03, 11.505], [9.98, 6.447, 5.422], [7.284, 4.839, 12.8], [4.756, 4.007, 8.571], [6.011, 10.115, 13.221], [0.583, 4.335, 8.911], [6.004, 8.688, 10.858], [3.075, 7.848, 10.838], [0.914, 9.46, 9.161], [7.845, 2.907, 6.685], [9.726, 3.832, 13.033], [2.088, 10.424, 9.744], [8.814, 4.104, 6.163], [8.344, 1.584, 5.849], [6.611, 7.559, 8.481], [1.002, 4.284, 5.768], [5.262, 9.753, 6.84], [1.362, 9.98, 6.647], [8.335, 0.04, 6.371], [10.143, 5.045, 6.262], [8.176, 0.698, 11.661], [5.351, 8.254, 6.216], [5.868, 4.005, 12.636], [8.716, 1.278, 13.058], [2.798, 0.661, 8.475], [8.463, 3.892, 10.667], [6.737, 9.0, 12.266], [0.715, 1.975, 14.538], [9.176, 7.733, 6.06], [5.084, 4.227, 7.002], [10.095, 8.07, 7.357], [2.203, 3.553, 6.594], [0.196, 9.522, 7.712], [6.27, 3.27, 6.434], [4.989, 9.603, 8.427], [5.58, 1.082, 12.632], [9.394, 0.018, 7.627], [8.937, 1.25, 10.367], [4.433, 3.815, 10.098], [2.123, 1.965, 6.289], [3.042, 4.602, 12.367], [8.194, 9.577, 11.833], [3.758, 2.373, 10.285], [6.756, 10.362, 6.711], [8.835, 9.25, 5.442], [1.774, 5.564, 12.718], [3.157, 6.584, 15.053], [10.26, 2.956, 9.084], [2.582, 0.539, 6.876], [6.294, 7.138, 6.933], [3.056, 9.434, 10.564], [7.734, 7.048, 6.252], [5.889, 2.528, 13.364], [4.484, 4.738, 13.143], [8.762, 4.672, 12.067], [9.656, 6.064, 11.875], [2.477, 3.085, 12.467], [1.694, 1.005, 10.904], [10.331, 5.324, 7.865], [3.996, 0.938, 12.385], [0.805, 4.913, 10.357], [8.797, 2.677, 9.625], [5.76, 3.85, 11.024], [3.7, 4.014, 6.185], [5.449, 8.331, 9.378], [8.943, 3.806, 18.127], [1.521, 7.133, 24.532], [5.018, 0.45, 26.06], [-0.23, 0.764, 24.234], [5.017, 3.257, 25.998], [-0.246, -0.022, 20.349], [8.521, 1.883, 24.527], [4.776, 5.95, 20.274], [4.963, 7.272, 22.447], [1.518, 0.451, 26.055], [3.373, 3.482, 21.907], [1.891, 1.163, 18.256], [5.022, 8.51, 26.006], [5.021, 7.134, 24.537], [6.524, 7.198, 20.386], [5.037, 4.674, 21.88], [3.271, 9.799, 25.632], [8.546, 6.485, 18.428], [-0.228, 9.801, 25.63], [0.812, 3.063, 16.956], [3.27, 0.765, 24.24], [8.521, 5.698, 26.057], [5.016, 5.697, 26.06], [6.774, 8.542, 24.055], [8.284, 0.325, 19.997], [-0.23, 6.017, 24.238], [-0.094, 3.4, 21.981], [5.109, 9.655, 21.6], [1.519, 5.697, 26.053], [3.27, 6.018, 24.237], [1.517, 3.258, 25.993], [6.77, 6.018, 24.245], [4.009, 9.123, 14.706], [3.264, 3.287, 24.043], [-0.232, 4.546, 25.622], [4.964, 2.153, 22.374], [-0.23, 8.538, 24.052], [0.384, 2.632, 20.112], [1.828, 3.482, 18.837], [3.266, 4.547, 25.624], [5.019, 1.883, 24.531], [8.55, 2.548, 22.274], [6.973, 1.74, 20.245], [6.772, 9.8, 25.636], [7.534, 9.413, 18.9], [1.519, 1.882, 24.524], [1.513, 0.859, 20.669], [1.523, 8.508, 26.001], [8.519, 3.259, 25.996], [-0.235, 3.288, 24.039], [6.807, 7.6, 18.482], [1.392, 6.196, 20.802], [6.584, 3.085, 21.648], [3.227, 7.296, 20.454], [6.768, 3.292, 24.045], [6.77, 0.768, 24.246], [8.522, 8.51, 26.009], [1.449, 7.353, 22.447], [2.771, 1.196, 15.65], [6.768, 4.548, 25.629], [6.712, 8.445, 22.002], [3.437, 8.688, 21.956], [8.513, 1.258, 17.848], [8.525, 0.451, 26.057], [10.196, 8.734, 21.847], [6.836, 0.62, 15.861], [1.492, 2.024, 22.374], [0.087, 7.648, 20.302], [2.925, 4.847, 20.007], [3.279, 8.541, 24.05], [5.361, 6.26, 18.368], [8.521, 7.137, 24.538], [6.184, 5.601, 15.184], [6.315, 2.966, 17.212], [1.628, 4.603, 22.165], [6.617, 1.142, 11.364], [3.013, 2.313, 20.21], [1.53, 7.318, 10.865], [2.828, 9.49, 17.079], [9.94, 5.117, 21.028], [3.469, 3.471, 17.603], [4.738, 1.071, 18.112], [3.787, 10.055, 18.324], [3.701, 7.592, 12.335], [8.55, 2.76, 15.376], [0.516, 5.151, 18.917], [7.227, 6.858, 14.852], [1.442, 8.464, 13.958], [3.032, 7.927, 14.06], [6.852, 7.674, 13.23], [5.032, 8.906, 18.374], [0.183, 0.202, 16.332], [2.997, 9.927, 19.856], [8.57, 7.481, 22.44], [7.575, 1.912, 16.602], [8.19, 9.847, 21.689], [4.824, 2.875, 18.434], [9.706, 2.382, 13.98], [1.673, 9.847, 21.98], [5.434, 3.758, 19.745], [8.79, 6.276, 14.849], [9.118, 5.038, 19.259], [1.34, 1.421, 16.505], [7.082, 7.923, 16.189], [7.76, 4.62, 20.277]]}, "run_times": ["melt and quench of 2 cells with the learned potential PET-MAD, 64 runs (177 atoms): 2,318 to 9,558 s each on 4 vCPUs (AMD EPYC, Intel Xeon).", "r²SCAN relaxation, 124 runs (177 atoms): 171 to 2,116 s each on 16 vCPUs (AMD EPYC, Intel Xeon).", "HSE06 single point, 3 runs (177 atoms): 938 to 993 s each on 16 vCPUs (AMD EPYC)."]}